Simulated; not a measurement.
{"formula": "Hf2Ti4Sn3N3", "space_group": "C2/c", "property": "plasma frequency and Fermi velocity", "method": {"name": "r²SCAN", "program": "The DFT code and BoltzTraP2 26.3.1", "known_error": "In our tests on 28 metals, its plasma frequencies missed the measured ones by 13% in the median and were mostly too high, most of all in the magnets Fe and FeSn, at 1.7 and 2.6 times the measured."}, "notes": ["BoltzTraP2 interpolated the bands from 10773 irreducible k-points. The sums over the Fermi surface are at 300 K, without spin–orbit coupling. The plasma frequency is Drude's, unscreened. All electrons are taken to have one mean free path λ, which isn't calculated. Correlations that make electrons heavier are left out."], "values": {"plasma_frequency_eV": 3.98, "rms_fermi_velocity_1e5_m_per_s": 4.05, "resistivity_times_mean_free_path_1e-16_ohm_m2": 14.3, "lowest_plasma_frequency_eV": 2.3, "highest_plasma_frequency_eV": 4.66, "resistivity_times_mean_free_path_along_best_axis_1e-16_ohm_m2": 10.9, "resistivity_times_mean_free_path_along_worst_axis_1e-16_ohm_m2": 32.1}, "structure": {"cell": {"a": 9.518, "b": 5.498, "c": 14.243, "beta": 102.86}, "sites": [["Hf", "8f", 0.0552, 0.0843, 0.9125], ["Ti", "8f", 0.1102, 0.4195, 0.0802], ["Ti", "8f", 0.2217, 0.4154, 0.4196], ["Sn", "4e", 0, 0.5638, 0.25], ["Sn", "8f", 0.1764, 0.0931, 0.2497], ["N", "4c", 0.25, 0.25, 0], ["N", "8f", 0.0834, 0.2501, 0.5001]], "relaxed_in": "r²SCAN", "starting_structure": "a calculated one from the Open Quantum Materials Database"}, "ground_state": {"method": "r²SCAN", "program": "dft", "energy_above_hull_meV_per_atom": 50, "magnetic_order": "none"}, "notes_on_the_results": {"notes": ["The plasma frequency is 4.66 eV along a, 4.51 along b and 2.30 normal to the ab plane, with a root mean square of 3.98. On their own k-mesh, these sums have 0.56 states per eV and atom at the Fermi level.", "The resistivity times λ is 10.9 × 10⁻¹⁶ Ω m² along a, 11.6 along b and 32.1 normal to the ab plane, with a harmonic mean of 14.3."]}, "run_times": {"this_property": ["r²SCAN single point with band energies, 25 runs (24 atoms, 144 k-points): from 47 s (bands at 64 k-points) to 5.0 min (bands at 980 k-points) on 16 vCPUs, summing to 73 min.", "BoltzTraP2, band interpolation and Boltzmann transport, 4 runs (24 atoms, 13 bands): from 3 s (64 irreducible k-points) to 8 s (1,214 irreducible k-points) on 4 vCPUs (Intel Xeon), summing to 18 s.", "BoltzTraP2, band interpolation and Boltzmann transport, 2 runs (24 atoms, 13 bands): 31 s (3,634 irreducible k-points) and 6.3 min (10,773 irreducible k-points) on 32 vCPUs.", "Together these used 23 vCPU-hours."]}}